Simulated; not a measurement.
{"material": "amorphous As₁₇Se₅₈Te₁₃S₁₂", "family": "infrared chalcogenide glasses", "design": {"base": "Se", "second": "S", "second_percent": 12, "third": "Te", "third_percent": 13, "fourth": "As", "fourth_percent": 17}, "nominal_atomic_percent": {"As": 17.0, "S": 12.0, "Se": 58.0, "Te": 13.0}, "method": "A learned potential (a NEP) cooled 6 melts of about 100 atoms (starting temperature 1200 K) at 0.7 K/ps, under 0.3 GPa, and another, PET-MAD, annealed them. r²SCAN+rVV10 then relaxed each glass's atoms and volume at 0 K. The melts were cooled under a load, which was chosen to bring six trial glasses near their measured densities. So fast a quench leaves more disorder than a real glass has, and the composition may really crystallise or unmix. VASP then calculated the cells in r²SCAN+rVV10 at one k-point, without spin. A cell counts as relaxed if no force is over 0.15 eV/Å. A learned potential proposes how the ions follow a strain or a field, and directions in which it slides are pinned. That can leave one cell's modulus a fifth too high. The moduli are Voigt's averages, an upper bound. Neighbours are counted within 0.4 Å of the sum of their covalent radii but not across four-membered rings, and their means are over the atoms. The mean bond length averages each kind of bond's median. The formation energy is from the elements' crystals and molecules, whose runs had their own cutoff and k-meshes, with no correction. The electrons' responses are plain r²SCAN's. The spectrum is of independent electrons on a finer mesh, with the empty bands raised by HSE06's shift. Tauc's line is fitted where α is 100,000 to 400,000 per cm. The index is at 1550 nm, from that spectrum alone. The index leaves out the defects' absorption, below the Tauc gap or under 0.25 eV in r²SCAN. A nearly gapless cell's index can be a fifth from the others'.", "check_against_measurements": {"summary": "Against measurements on chalcogenide films and glasses, this method's mean error, and its root-mean-square error in a change, were: density 3% low and 4% (32 cases, and 1 with no value); Young's modulus 14% low and 20% (32 cases); index 7% high and 11% (18 cases); dielectric constant κ 4% high and 24% (8 cases, and 2 with no value); Tauc gap 22% low and 29% (27 cases). Over amorphous materials of all sorts, they were 1% high and 2% for 50 bond lengths, and 1% high and 13% for 53 coordination numbers. Between like materials the Tauc gap did no better than predicting no change. There were too few cases to judge dielectric constant κ. No formation energy or thermal conductivity was compared.", "properties": {"density": {"bar": "met", "least_change_taken_as_resolved": "10%"}, "Young's modulus": {"bar": "missed, with an error in a change of 20%, against a bar of 13% and 44% for predicting no change", "least_change_taken_as_resolved": "22%"}, "refractive index": {"bar": "missed, with an error in a change of 11%, against a bar of 3.5% and 22% for predicting no change", "least_change_taken_as_resolved": "13%"}, "mean bond length": {"bar": "missed, with an error in a change of 2.7% among films, against a bar of 2% and 22% for predicting no change", "least_change_taken_as_resolved": "4%"}, "mean coordination number": {"bar": "missed, with an error in a change of 13% (15% among films), against a bar of 10% and 69% for predicting no change", "least_change_taken_as_resolved": "17%"}}, "failed": {"Tauc gap, between like materials": "an error in a change of 29%, against a bar of 9% and 24% for predicting no change"}}, "remarks": ["Tauc's line is fitted to the cells' mean r²SCAN spectrum of independent electrons, raised by that much, where α is 100,000 to 400,000 cm⁻¹."], "density_g_per_cm3": {"mean": 4.346, "standard_error": 0.02, "cells": 6}, "youngs_modulus_gpa": {"mean": 14.158, "standard_error": 0.443, "cells": 6}, "refractive_index": {"mean": 2.937, "standard_error": 0.016, "cells": 4}, "tauc_gap_ev": {"mean": 1.301, "standard_error": 0.059, "cells": 4}, "mean_coordination": {"mean": 2.2, "standard_error": 0.009, "cells": 6}, "mean_bond_length_angstrom": {"mean": 2.419, "standard_error": 0.002, "cells": 6}, "formation_energy_ev_per_atom": {"mean": 0.046, "standard_error": 0.002, "cells": 6}, "reuss_lower_bound_on_youngs_modulus_gpa": 12.809, "neighbours": {"As": {"S": {"number": 0.667, "median_distance_angstrom": 2.274}, "Se": {"number": 2.314, "median_distance_angstrom": 2.433}, "Te": {"number": 0.039, "median_distance_angstrom": 2.719}}, "S": {"As": {"number": 0.944, "median_distance_angstrom": 2.274}, "S": {"number": 0.028, "median_distance_angstrom": 2.032}, "Se": {"number": 0.806, "median_distance_angstrom": 2.209}, "Te": {"number": 0.208, "median_distance_angstrom": 2.438}}, "Se": {"As": {"number": 0.678, "median_distance_angstrom": 2.433}, "S": {"number": 0.167, "median_distance_angstrom": 2.209}, "Se": {"number": 0.782, "median_distance_angstrom": 2.36}, "Te": {"number": 0.368, "median_distance_angstrom": 2.584}}, "Te": {"As": {"number": 0.051, "median_distance_angstrom": 2.719}, "S": {"number": 0.192, "median_distance_angstrom": 2.438}, "Se": {"number": 1.641, "median_distance_angstrom": 2.584}, "Te": {"number": 0.359, "median_distance_angstrom": 2.767}}}, "spectrum": {"note": "Near and below the gap it includes the defect states that so fast a quench leaves.", "photon_energy_ev": [0.3, 0.8, 1.3, 1.8, 2.3, 2.8, 3.3, 3.8, 4.3], "epsilon_2": [0.0, 2.791, 1.193, 2.301, 5.547, 8.181, 9.335, 9.423, 8.999]}, "notes_on_the_results": {"remarks": ["Cell 2 gave no response to a field. Its gap in r²SCAN is under 0.25 eV, which is too narrow for a finite field.", "Cell 3 gave no response to a field. Its gap in r²SCAN is under 0.25 eV, which is too narrow for a finite field.", "Cell 4 gave no response to a field. Its gap in r²SCAN is under 0.25 eV, which is too narrow for a finite field.", "HSE06's highest filled and lowest empty levels at Γ, which may be a defect's, lie 1.08, 0.22, 0.31, 0.34 eV apart in the cells. It puts the six levels on each side of the gap 0.45 eV further apart, on average, than r²SCAN does.", "The cells' own indices are 2.912, 2.984, 2.919, 2.932, and those cells' mean density is 4.330 g/cm³."]}, "run_times": ["melt and quench on a learned NEP in LAMMPS, and an anneal on PET-MAD-S 1.6, 6 runs (98 to 102 atoms): 1,184 to 1,648 s each on 4 vCPUs (AMD EPYC).", "r²SCAN+rVV10 relaxation in VASP, 6 runs (98 to 102 atoms): 674 to 1,996 s each on 16 vCPUs (AMD EPYC, Intel Xeon).", "r²SCAN response to a field in VASP (98 atoms): 2,174 s on 16 vCPUs (AMD EPYC).", "r²SCAN+rVV10 force constants in VASP (98 atoms): 869 s on 16 vCPUs (Intel Xeon).", "r²SCAN+rVV10 elastic constants in VASP, 6 runs (98 to 102 atoms): 1,030 to 1,951 s each on 16 vCPUs (AMD EPYC, Intel Xeon).", "HSE06 levels in VASP, 4 runs (98 to 102 atoms): 215 to 310 s each on 16 vCPUs (AMD EPYC, Intel Xeon).", "r²SCAN optical spectrum in VASP, 4 runs (98 to 102 atoms): 563 to 1,067 s each on 16 vCPUs (AMD EPYC, Intel Xeon).", "r²SCAN response to a field in VASP, with no result, 3 runs: 84 to 105 s each on 16 vCPUs (AMD EPYC, Intel Xeon)."]}